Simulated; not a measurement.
{"formula": "MnBr2·4H2O", "space_group": "P2_1/c", "property": "magnetic ground state among collinear orders", "method": {"name": "r²SCAN+U+rVV10 (U = 1.7 eV on Mn)", "program": "dft", "known_error": "On oxides and halides with a U in our tests, it told rightly whether a magnet has a net moment or is an antiferromagnet in 158 of 184, missed measured ordered moments by 0.3 μB on average, and gave an order to 10 of 11 that really have none. Its competing phases and elements may have used any of our builds. Put on one zero, their energies agreed within 0.13 meV per atom in nine of ten, but about one magnetic run in fifty ended in another state."}, "notes": ["The moments are spins alone, and a site's is that within a sphere whose radius is about 0.4 of its atom's shortest bond.", "In our tests on oxides of divalent Mn or Ni, the gap in r²SCAN with a U was mostly too narrow, by up to 1.8 eV."], "caution": "Some of these results are doubtful; see the notes after them.", "values": {"magnetic_order": "antiferromagnetic", "kind_of_order_is_decided_in_this_method": false, "net_moment_μB_per_formula_unit": 0.0, "site_moments_μB": {"Mn": [4.26, -4.26]}, "list_of_orders": [{"order": "the ground state's order (spins opposed in none of the Mn–Mn pairs at 5.63 Å, none at 5.77 Å, none at 6.19 Å and all at 6.32 Å)", "energy_meV_per_magnetic_atom": -0.7}, {"order": "spins opposed in half of the Mn–Mn pairs at 5.63 Å, half at 5.77 Å, none at 6.19 Å and half at 6.32 Å", "energy_meV_per_magnetic_atom": -0.4}, {"order": "spins opposed in none of the Mn–Mn pairs at 5.63 Å, all at 5.77 Å, all at 6.19 Å and all at 6.32 Å", "energy_meV_per_magnetic_atom": -0.4}, {"order": "spins opposed in half of the Mn–Mn pairs at 5.63 Å, half at 5.77 Å, all at 6.19 Å and half at 6.32 Å", "energy_meV_per_magnetic_atom": -0.4}, {"order": "spins opposed in all of the Mn–Mn pairs at 5.63 Å, all at 5.77 Å, none at 6.19 Å and all at 6.32 Å", "energy_meV_per_magnetic_atom": -0.3}, {"order": "parallel spins", "energy_meV_per_magnetic_atom": 0}]}, "structure": {"cell": {"a": 6.191, "b": 9.553, "c": 12.158, "beta": 110.39}, "sites": [["Mn", "4e", 0.2525, 0.1603, 0.2383], ["O", "4e", 0.0413, 0.6134, 0.1994], ["O", "4e", 0.168, 0.5325, 0.6401], ["O", "4e", 0.4767, 0.7235, 0.3309], ["O", "4e", 0.4873, 0.0211, 0.3666], ["H", "4e", -0.0087, 0.1495, 0.3804], ["H", "4e", 0.0133, 0.5695, 0.6023], ["H", "4e", 0.0615, 0.513, 0.1906], ["H", "4e", 0.2713, 0.5787, 0.6067], ["H", "4e", 0.3208, 0.6877, 0.2888], ["H", "4e", 0.3796, 0.5463, 0.0658], ["H", "4e", 0.4883, 0.1956, 0.087], ["H", "4e", 0.4904, 0.5798, 0.8539], ["Br", "4e", 0.0363, 0.6901, 0.9375], ["Br", "4e", 0.355, 0.1349, 0.8923]], "relaxed_in": "r²SCAN+U+rVV10 (U = 1.7 eV on Mn)", "starting_structure": "a measured one from the Crystallography Open Database"}, "ground_state": {"method": "r²SCAN+U+rVV10", "program": "dft", "energy_above_hull_meV_per_atom": 0}, "notes_on_the_results": {"notes": ["By their coarse meshes of k-points, the list's energies can be several meV off.", "The lowest orders that were compared lie within 1 meV per magnetic atom of each other, so in this method the crystal would order only below about 10 K, if at all, unless other pairs of spins couple more strongly.", "Its volume ends 6% smaller than in the measured structure from which it began. The calculation leaves out thermal and zero-point expansion.", "The magnetic order is undecided, since the lowest states are too close to rank with confidence. One of them has a net moment of 2.5 μB per formula unit, and the values are for another. Spins are parallel out to 6.19 Å, and opposed in all of the Mn–Mn pairs at 6.32 Å and in all at 6.33 Å. The spins form alternating (001) layers, 5.7 Å apart.", "This is the lowest state found from 13 collinear starts. The list's distances and energies, per Mn, are from rougher runs with fewer k-points, on the structure relaxed from parallel spins. With the full k-points, and relaxed only where that promised a gain, this state lies 0.7 meV per Mn below parallel spins. Relaxing this order promised next to no gain, so its structure is the one to which the parallel start relaxed. The gap depends on the order: in r²SCAN+U+rVV10 and on the same k-points, another state, with a net moment of 2.5 μB per formula unit, has a gap that is 0.22 eV narrower. In the rougher runs, an opposed order at −0.7 meV per Mn has a gap in r²SCAN+U+rVV10 that is 0.31 eV wider than parallel spins'. The list leaves out further states, from −0.3 up."]}}